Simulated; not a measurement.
{"formula": "Mn2NbAl", "space_group": "P4/mmm", "property": "magnetic ground state among collinear orders", "method": {"name": "r²SCAN", "program": "dft", "known_error": "On metals of V to Ni other than oxides and halides in our tests, it told rightly whether a magnet has a net moment or is an antiferromagnet in 82 of 96, made strong magnets' net moments 14% too large on average, and gave moments to 13 of 22 that have no magnetic order. Its competing phases and elements may have used any of our builds. Put on one zero, their energies agreed within 0.13 meV per atom in nine of ten, but about one magnetic run in fifty ended in another state."}, "notes": ["The moments are spins alone, and a site's is that within a sphere whose radius is about 0.4 of its atom's shortest bond.", "The polarisation is averaged over about 0.1 eV.", "Moments that are too large can reverse the polarisation's sign, as they do in iron.", "In our tests r²SCAN made most magnetic metals' net moments too large, a few by over half. A weak moment can be several times too large, and even a large one may not be real.", "r²SCAN's large moments on Mn made several metals' volumes over 5% too large in our tests."], "caution": "Some of these results are doubtful; see the notes after them.", "values": {"magnetic_order": "ferrimagnetic", "kind_of_order_is_decided_in_this_method": true, "net_moment_μB_per_formula_unit": 4.33, "magnetisation_T": 0.85, "site_moments_μB": {"Mn": 3.03, "Nb": -1.07, "Al": -0.12}, "spin_polarisation_at_fermi_level_percent": 15, "list_of_orders": [{"order": "the ground state's order (spins opposed in all of the Mn–Nb pairs at 2.68 Å, none of the Mn–Mn pairs at 3.04 Å and none at 3.21 Å)", "energy_meV_per_magnetic_atom": 0}, {"order": "spins opposed in none of the Mn–Mn pairs at 3.04 Å and all at 3.21 Å (no moment on Nb)", "energy_meV_per_magnetic_atom": 72}, {"order": "spins opposed in 3/4 of the Mn–Nb pairs at 2.68 Å, half of the Mn–Mn pairs at 3.04 Å and none at 3.21 Å (0.5 μB on Nb)", "energy_meV_per_magnetic_atom": 159}]}, "structure": {"cell": {"a": 4.299, "c": 3.212}, "sites": [["Mn", "2e", 0, 0.5, 0.5], ["Nb", "1a", 0, 0, 0], ["Al", "1c", 0.5, 0.5, 0]], "relaxed_in": "r²SCAN", "starting_structure": "a calculated one from the Open Quantum Materials Database"}, "ground_state": {"method": "r²SCAN", "program": "dft", "energy_above_hull_meV_per_atom": 58}, "notes_on_the_results": {"notes": ["By their coarse meshes of k-points, the list's energies can be several meV off.", "The crystal lies 58 meV per atom above another structure of this formula, one from the Materials Project in space group Fm-3m.", "This is the lowest state found from eight collinear starts. The list's distances and energies, per Mn, are from rougher runs with fewer k-points, on the structure relaxed from parallel spins. Some spins of a parallel start turned over by themselves, so there is no relaxed parallel state to compare with. The list leaves out further states, from +189 up."]}}